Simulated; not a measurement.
{"formula": "BaRu2Ge2", "space_group": "Fddd", "property": "relaxed structure and formation energy", "method": {"name": "r²SCAN", "program": "dft", "known_error": "On alloys and other crystals with few anions or none in our tests, it missed measured formation enthalpies by 0.05 eV per atom and volumes by 1.5% on average."}, "notes": ["A learned potential took the relaxation's first steps, and DFT finished it. No distortion of lower symmetry was looked for, except any that an order of spins or orbitals brings, so the crystal may be unstable against one.", "The hull is built from a list of measured and predicted phases of these elements, in the same method. Most of those were relaxed by a learned potential and then loosely by DFT, which in a few left the potential's cell as it was.", "In our tests the cohesive energies of 22 transition metals missed by 0.4 eV per atom on average, and a compound carries its elements' errors in proportion.", "The states at the Fermi level are averaged over about 0.1 eV.", "The formation energy is relative to bcc Ba, hcp Ru and diamond Ge."], "values": {"formation_energy_eV_per_atom": -0.538, "energy_above_hull_meV_per_atom": 0, "cohesive_energy_eV_per_atom": 5.02, "band_gap_eV": 0.0, "states_at_fermi_level_per_eV_per_atom": 0.27, "unenhanced_sommerfeld_coefficient_mJ_per_K2_per_mol_of_atoms": 0.63, "density_g_per_cm3": 7.46, "volume_Å3_per_atom": 21.59, "magnetic_order": "none", "dimensions_of_bonding": 3, "is_polar": false, "nearest_neighbours_Å": {"Ru–Ge": 2.4, "Ba–Ge": 3.42}, "neighbours": {"Ba": "10 Ge (2 at 3.42, 4 at 3.63 and 4 at 3.74 Å) and 8 Ru (4 at 3.48 and 4 at 3.60 Å)", "Ru": "4 Ge (2 at 2.40 and 2 at 2.43 Å), 3 Ru (2 at 3.10 and 1 at 3.12 Å) and 4 Ba (2 at 3.48 and 2 at 3.60 Å)", "Ge": "4 Ru (2 at 2.40 and 2 at 2.43 Å), 5 Ba (1 at 3.42, 2 at 3.63 and 2 at 3.74 Å) and 5 Ge (2 at 3.59, 2 at 3.71 and 1 at 3.73 Å)"}, "lowest_mixture_of_other_formulas": [{"formula": "BaRuGe", "space_group": "P4/nmm", "share_of_atoms": 0.6, "formation_energy_eV_per_atom": -0.507, "structure_is_from": "OQMD"}, {"formula": "Ru2Ge3", "space_group": "Pbcn", "share_of_atoms": 0.333, "formation_energy_eV_per_atom": -0.326, "structure_is_from": "the Materials Project"}, {"formula": "Ru", "share_of_atoms": 0.067}], "energy_above_that_mixture_meV_per_atom": -125}, "structure": {"origin_choice": 2, "cell": {"a": 6.479, "b": 10.573, "c": 12.608}, "sites": [["Ba", "8a", 0.125, 0.125, 0.125], ["Ru", "16g", 0.125, 0.125, 0.5011], ["Ge", "16f", 0.125, 0.4487, 0.125]], "relaxed_in": "r²SCAN", "before_relaxation": {"source": "a calculated one from the Materials Project", "space_group": "Fddd", "origin_choice": 2, "cell": {"a": 6.501, "b": 10.599, "c": 12.606}, "sites": [["Ba", "8a", 0.125, 0.125, 0.125], ["Ru", "16g", 0.125, 0.125, 0.501], ["Ge", "16f", 0.125, 0.4489, 0.125]]}}, "notes_on_the_results": {"notes": ["Another structure of this formula, one built by analogy with a form of SrRu₂Ge₂, in space group I4/mmm, lies 26 meV per atom above the crystal.", "The relaxed crystal is itself among the listed phases, one from the Materials Project, and the Materials Project or the COD lists a sample in its space group.", "No lower state came from starting with parallel spins.", "It has no gap, as the valence and conduction bands overlap, by at least 0.30 eV."]}, "run_times": {"relaxation_and_ground_state": ["r²SCAN single point, 5 runs (10 atoms): from 7 s (189 k-points, light settings) to 49 s (384 k-points) on 4 vCPUs (AMD EPYC), summing to 2.1 min.", "r²SCAN relaxation (10 atoms, 192 k-points, 4 steps): 15 s on 16 vCPUs (AMD EPYC).", "r²SCAN single point with band energies, 2 runs (10 atoms, 192 k-points): 10 s (bands at 177 k-points) and 29 s (bands at 637 k-points) on 16 vCPUs (AMD EPYC).", "r²SCAN single point with band energies, 2 runs (10 atoms, 192 k-points): 10 s (bands at 7 k-points) and 13 s (bands at 45 k-points) on 4 vCPUs (AMD EPYC).", "Together these used 24 vCPU-minutes."]}}